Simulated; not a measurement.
{"formula": "W4Fe2C", "space_group": "Fd-3m", "property": "magnetic ground state among collinear orders", "method": {"name": "r²SCAN", "program": "dft", "known_error": "On metals of V to Ni other than oxides and halides in our tests, it told rightly whether a magnet has a net moment or is an antiferromagnet in 82 of 96, made strong magnets' net moments 14% too large on average, and gave moments to 13 of 22 that have no magnetic order. Its competing phases and elements may have used any of our builds. Put on one zero, their energies agreed within 0.13 meV per atom in nine of ten, but about one magnetic run in fifty ended in another state."}, "notes": ["The moments are spins alone, and a site's is that within a sphere whose radius is about 0.4 of its atom's shortest bond.", "A label such as W1 counts that element's sites, in the structure's order.", "The values with spin–orbit coupling rest on a further run, with no atom moved and the spins started along c. All the others leave it out.", "Moments that are too large can reverse the polarisation's sign, as they do in iron.", "r²SCAN puts the magnetic metals Cr, Fe and Co too low in energy beside many of their compounds, so one that has been made can seem unstable, most of all where that element is among its competing phases.", "In our tests r²SCAN made most magnetic metals' net moments too large, a few by over half. A weak moment can be several times too large, and even a large one may not be real."], "caution": "Some of these results are doubtful; see the notes after them.", "values": {"magnetic_order": "ferromagnetic", "kind_of_order_is_decided_in_this_method": true, "net_moment_μB_per_formula_unit": 4.22, "magnetisation_T": 0.54, "site_moments_μB": {"W1": -0.26, "Fe": 2.29}, "spin_polarisation_at_fermi_level_percent": -17, "with_spin_orbit": {"sizes_of_spin_moments_μB": {"W": {"from": 0.02, "to": 0.26}, "Fe": 2.28}, "net_spin_moment_μB_per_formula_unit": 4.21}, "without_it_on_the_same_k_points": {"sizes_of_spin_moments_μB": {"W": {"from": 0.02, "to": 0.27}, "Fe": 2.29}, "net_spin_moment_μB_per_formula_unit": 4.22}, "list_of_orders": [{"order": "parallel spins", "energy_meV_per_magnetic_atom": 0}, {"order": "spins opposed in none of the Fe–Fe pairs at 2.70 Å and all at 4.11 Å", "energy_meV_per_magnetic_atom": 51}, {"order": "spins opposed in none of the Fe–Fe pairs at 2.70 Å and half at 4.11 Å", "energy_meV_per_magnetic_atom": 52}, {"order": "spins opposed in half of the Fe–Fe pairs at 2.70 Å and 1/4 at 4.11 Å", "energy_meV_per_magnetic_atom": 82}]}, "structure": {"origin_choice": 2, "cell": {"a": 11.34}, "sites": [["W", "16c", 0, 0, 0], ["W", "48f", 0.4338, 0.125, 0.125], ["Fe", "32e", 0.2092, 0.2092, 0.2092], ["C", "16d", 0.5, 0.5, 0.5]], "relaxed_in": "r²SCAN", "starting_structure": "a guess, made by putting other elements into another crystal's structure, and relaxing or resizing it with learned potentials"}, "ground_state": {"method": "r²SCAN", "program": "dft", "energy_above_hull_meV_per_atom": 107}, "notes_on_the_results": {"notes": ["By their coarse meshes of k-points, the list's energies can be several meV off.", "The polarisation is averaged over about 0.1 eV, and is negative since it favours the minority spin.", "The opposed moments on W are too small to count in the order's name, and over 0.5 μB they would make it ferrimagnetic.", "This is the lowest state found from 16 collinear starts. The list's distances and energies, per Fe, are from rougher runs with fewer k-points, on the structure relaxed from parallel spins. With the two compared states relaxed and with the full k-points, the best other state (spins opposed in none of the pairs at 2.70 Å and half at 4.11 Å) lies 45 meV per Fe higher. The list leaves out further states, from +104 up."]}}